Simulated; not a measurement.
{"material": "amorphous SiO₂/largely crystalline HfO₂ with an oxide layer of 50% Be and 50% Y", "family": "dipole layers between amorphous silica and largely crystalline hafnia", "design": {"dopant": "Be", "codopant": "Y", "share": 50}, "added_cations_1e14_per_cm2": {"Be": 3.63, "Y": 3.63}, "method": "Learned potentials made this structure. NEP89 quenched the two films, and PET-MAD relaxed them, and then, with every mass set to 25 u, melted the middle of the stack at 5000 K, held it at 3200 K for 4.5 ps, cooled it to 1400 K in 9 ps and then to 100 K, and relaxed it. r²SCAN at 500 eV (PAW, Γ point, dipole correction) then relaxed it for up to 12 steps, towards 0.12 eV/Å. Atoms tagged 0 stayed where the potentials put them, and those tagged 2 moved as one body. The undoped stacks' and crystalline oxides' values were calculated beforehand in the DFT code, with the same PAW files. A threshold shift is the vacuum step of a blank, which is the same stack with a layer of HfO₂, less this stack's.", "check_against_measurements": "This method missed its check: for six elements, differences between mean shifts were 0.32 V off, where 0.25 was allowed and predicting no change gives 0.44. That supports a large change's direction, and not its size. The other quantities are unchecked. No measured shift was compared for Be. Measured with Y alone, in other stacks: −0.14 V for 0.1 nm of its oxide, and −0.22 V for 0.7 nm (Zheng et al., IEEE Transactions on Electron Devices, 2022).", "limits": "There is no silicon channel, gate metal or fixed charge, and the layer was put at the interface by hand. The potentials have no explicit long-range electrostatics. PET-MAD's energies favour large dipoles more than r²SCAN's do, so it probably exaggerates differences between layers. The slab's free faces can set its gap. The melt's height is fixed by an assumed volume for each oxide, which the added thickness mostly repeats.", "note": "This is one small glass. Its step scatters from glass to glass by 0.6 to 1.2 V, depending on the layer, so only the mean of many is a prediction. A state's shares are as the DFT code divides it among the atoms, and another division would give other shares.", "zero_of_the_shifts": "The blank only adds HfO₂ to HfO₂, which should shift nothing, yet its vacuum step lies 0.26 ± 0.05 V from that of the stack with no layer, for an unknown cause. So the zero of these shifts is unsure by about that much, and those from the blank were mostly more negative than the measured ones. This layer's mean shift is negative from the blank and positive from the stack with no layer, so the calculation doesn't show which way it moves a threshold.", "threshold_shift_of_all_cells_V": {"mean": -0.148, "standard_error": 0.07, "cells": 128, "mean_from_the_stack_with_no_layer": 0.117}, "r2SCAN": {"vacuum_step_hafnia_less_silica_eV": -1.262, "slab_gap_eV": 4.029, "highest_filled_state_shares": {"O": 0.95, "Si": 0.02, "Hf": 0.01, "Be": 0.01, "Y": 0.01}, "lowest_empty_state_shares": {"O": 0.49, "Si": 0.0, "Hf": 0.49, "Be": 0.01, "Y": 0.01}, "threshold_shift_V": -0.166, "largest_force_left_eV_per_angstrom": 0.078, "dopants": {"Be": {"effective_coordination_number": 3.07, "oxygen_bond_angstrom": 1.565, "share_of_its_oxygens_on_Si": 0.67, "share_of_its_oxygens_on_Hf": 0.33}, "Y": {"effective_coordination_number": 4.82, "oxygen_bond_angstrom": 2.268, "share_of_its_oxygens_on_Si": 0.53, "share_of_its_oxygens_on_Hf": 0.53}}, "Si_O_Si_bridges": 40, "oxygens_on_one_Si": 16, "O_O_bonds": 0}, "structure_from_the_learned_potentials": {"cell_angstrom": [10.5, 10.5, 28.0], "elements": "O Si Si Si O O O Si O O O Si Si O Si O Si Si Si O Si O O Si O O O Si Si O O O O O Si O O Si O O Si O O O O Si O O Si O O O O Si O Si O O O Si Si O O Si O O O O O O O O O O O O O O O Hf O O O Hf O O O Hf O O Hf O Hf O O O O Hf O O O Hf O O Hf O O Hf Hf Hf O O O Hf O Hf O O O O O Hf Hf Hf Hf O O O Hf Hf O O Hf O O O Hf Hf Hf O Hf O O O O Be Be Y Y O O Y O O O Y O O O O Be Be", "tags": "001111000001101110010001101001100011101001111100110101001111100011011110122121111112121212212111211222211221211221212212121221111222122211212221111111111111111111", "positions_angstrom": [[3.377, 3.662, 5.684], [4.443, 4.417, 6.668], [6.952, 6.358, 8.899], [3.97, 2.118, 11.341], [1.96, 8.732, 14.518], [1.551, 6.533, 11.605], [4.053, 10.207, 8.133], [3.452, 9.07, 7.13], [10.32, 10.194, 5.498], [0.429, 7.787, 6.781], [9.6, 4.135, 6.996], [4.144, 8.498, 11.619], [4.928, 10.31, 9.494], [0.727, 4.237, 5.041], [2.176, 4.297, 14.439], [4.93, 3.088, 10.493], [1.264, 8.032, 11.039], [1.226, 7.245, 8.13], [0.24, 4.218, 8.114], [2.838, 4.797, 13.004], [5.361, 7.169, 6.613], [0.87, 9.965, 7.953], [9.397, 2.346, 5.007], [0.473, 8.86, 13.802], [0.946, 1.201, 9.672], [4.699, 8.564, 6.226], [7.905, 1.943, 10.777], [9.644, 3.925, 5.409], [10.428, 0.563, 8.628], [2.709, 8.8, 10.958], [9.059, 0.048, 9.326], [4.219, 6.012, 6.546], [7.773, 5.666, 7.64], [6.551, 6.678, 5.621], [0.883, 2.509, 10.6], [3.509, 3.341, 14.815], [0.166, 3.674, 9.655], [0.819, 9.331, 6.453], [1.942, 5.503, 15.49], [2.749, 7.837, 7.968], [1.814, 3.294, 5.887], [7.615, 7.297, 10.009], [4.662, 2.1, 12.827], [5.201, 8.822, 10.338], [5.316, 5.994, 15.921], [2.983, 5.829, 11.79], [6.019, 4.172, 6.276], [0.948, 5.666, 8.226], [7.725, 0.457, 10.153], [6.402, 0.39, 9.159], [9.992, 1.498, 7.375], [0.421, 8.823, 12.157], [1.41, 1.772, 5.477], [4.67, 4.412, 9.646], [2.364, 9.515, 6.002], [7.235, 5.285, 6.13], [4.116, 6.958, 12.176], [2.412, 2.627, 11.192], [0.662, 7.863, 9.552], [8.772, 2.36, 12.132], [6.484, 5.615, 14.82], [4.112, 3.984, 8.193], [5.928, 7.349, 8.14], [10.37, 1.303, 5.793], [6.069, 5.193, 9.598], [10.367, 2.224, 11.795], [1.483, 3.366, 7.485], [7.367, 9.817, 11.271], [4.162, 0.653, 10.644], [8.562, 3.719, 12.911], [3.48, 5.234, 10.382], [8.346, 4.826, 5.014], [6.877, 9.666, 17.291], [3.335, 5.385, 21.175], [10.334, 0.134, 21.172], [1.518, 3.993, 18.786], [6.834, 7.912, 20.985], [6.911, 4.516, 17.966], [9.75, 3.911, 17.386], [3.167, 8.288, 18.809], [5.303, 6.767, 19.284], [3.444, 4.147, 17.26], [6.584, 1.655, 17.27], [10.335, 3.911, 22.561], [3.325, 6.747, 17.526], [8.583, 2.617, 22.932], [5.881, 4.394, 13.964], [1.584, 1.248, 21.455], [7.853, 9.718, 14.556], [5.084, 7.87, 22.941], [3.335, 3.91, 22.558], [4.996, 9.27, 18.899], [5.086, 1.247, 21.455], [5.134, 10.264, 15.296], [3.372, 9.333, 16.925], [3.497, 1.659, 17.074], [3.333, 2.659, 20.972], [8.489, 0.449, 17.391], [4.98, 1.424, 19.293], [1.588, 5.058, 22.992], [3.334, 0.132, 21.169], [8.584, 6.503, 21.472], [1.584, 2.617, 22.926], [0.008, 1.143, 17.498], [1.651, 5.577, 17.509], [8.585, 10.314, 22.989], [10.335, 5.387, 21.18], [6.883, 8.3, 18.849], [10.333, 9.167, 22.568], [10.206, 8.14, 18.791], [9.655, 9.189, 16.842], [5.084, 2.616, 22.927], [10.327, 2.662, 20.974], [8.315, 8.044, 15.349], [5.085, 5.056, 22.991], [8.58, 5.558, 17.558], [10.325, 7.914, 20.986], [8.582, 7.871, 22.947], [7.979, 5.213, 15.523], [6.833, 2.66, 20.972], [7.479, 7.253, 17.146], [8.584, 1.25, 21.458], [6.567, 2.753, 18.907], [5.087, 6.499, 21.469], [6.836, 3.909, 22.56], [8.513, 1.787, 19.156], [1.384, 9.236, 18.54], [8.345, 1.174, 13.157], [5.056, 0.164, 17.306], [3.334, 9.166, 22.564], [6.836, 5.386, 21.177], [1.586, 10.312, 22.986], [0.001, 2.588, 18.814], [5.083, 10.312, 22.987], [1.582, 7.871, 22.939], [8.586, 5.058, 22.993], [4.998, 5.444, 17.831], [3.26, 2.742, 18.887], [6.835, 9.165, 22.567], [4.901, 3.95, 19.249], [1.585, 6.5, 21.469], [6.835, 0.132, 21.172], [3.332, 7.91, 20.984], [8.598, 6.645, 19.341], [9.965, 7.703, 14.344], [6.926, 8.491, 10.6], [4.741, 3.409, 13.778], [1.222, 10.16, 16.453], [4.068, 8.349, 15.005], [4.654, 9.278, 12.915], [0.006, 10.314, 14.388], [6.248, 0.229, 13.447], [10.379, 6.62, 17.328], [1.549, 6.794, 19.324], [8.607, 9.362, 19.18], [9.291, 3.403, 14.93], [1.679, 1.525, 19.406], [8.753, 1.4, 15.651], [0.87, 3.397, 14.443], [6.81, 7.122, 14.257], [3.553, 2.958, 16.268], [8.993, 0.397, 14.398]]}, "structure_after_r2SCAN": {"cell_angstrom": [10.5, 10.5, 28.0], "elements": "O Si Si Si O O O Si O O O Si Si O Si O Si Si Si O Si O O Si O O O Si Si O O O O O Si O O Si O O Si O O O O Si O O Si O O O O Si O Si O O O Si Si O O Si O O O O O O O O O O O O O O O Hf O O O Hf O O O Hf O O Hf O Hf O O O O Hf O O O Hf O O Hf O O Hf Hf Hf O O O Hf O Hf O O O O O Hf Hf Hf Hf O O O Hf Hf O O Hf O O O Hf Hf Hf O Hf O O O O Be Be Y Y O O Y O O O Y O O O O Be Be", "tags": "001111000001101110010001101001100011101001111100110101001111100011011110122121111112121212212111211222211221211221212212121221111222122211212221111111111111111111", "positions_angstrom": [[3.377, 3.662, 5.684], [4.443, 4.417, 6.668], [6.947, 6.351, 8.902], [3.916, 2.113, 11.315], [1.828, 8.73, 14.434], [1.48, 6.555, 11.57], [4.053, 10.207, 8.133], [3.452, 9.07, 7.13], [10.32, 10.194, 5.498], [0.429, 7.787, 6.781], [9.6, 4.135, 6.996], [4.082, 8.492, 11.591], [4.926, 10.29, 9.489], [0.727, 4.237, 5.041], [1.976, 4.249, 14.344], [4.884, 3.098, 10.498], [1.199, 8.053, 11.006], [1.226, 7.245, 8.13], [0.24, 4.218, 8.114], [2.712, 4.781, 12.952], [5.361, 7.169, 6.613], [0.87, 9.965, 7.953], [9.397, 2.346, 5.007], [0.346, 8.877, 13.732], [0.947, 1.205, 9.66], [4.699, 8.564, 6.226], [7.851, 1.937, 10.697], [9.644, 3.925, 5.409], [10.428, 0.563, 8.628], [2.652, 8.808, 10.93], [9.064, 0.03, 9.319], [4.219, 6.012, 6.546], [7.773, 5.666, 7.64], [6.551, 6.678, 5.621], [0.838, 2.502, 10.594], [3.302, 3.287, 14.739], [0.138, 3.671, 9.648], [0.819, 9.331, 6.453], [1.698, 5.432, 15.405], [2.749, 7.837, 7.968], [1.814, 3.294, 5.887], [7.601, 7.284, 10.022], [4.562, 2.094, 12.812], [5.165, 8.802, 10.333], [5.126, 6.018, 15.837], [2.901, 5.835, 11.765], [6.019, 4.172, 6.276], [0.948, 5.666, 8.226], [7.716, 0.429, 10.124], [6.401, 0.336, 9.127], [9.992, 1.498, 7.375], [0.329, 8.863, 12.086], [1.41, 1.772, 5.477], [4.646, 4.425, 9.648], [2.364, 9.515, 6.002], [7.235, 5.285, 6.13], [4.017, 6.968, 12.193], [2.364, 2.616, 11.188], [0.62, 7.876, 9.519], [8.69, 2.394, 12.044], [6.298, 5.631, 14.739], [4.112, 3.984, 8.193], [5.928, 7.349, 8.14], [10.37, 1.303, 5.793], [6.051, 5.191, 9.594], [10.287, 2.19, 11.748], [1.483, 3.366, 7.485], [7.35, 9.813, 11.258], [4.168, 0.654, 10.628], [8.482, 3.791, 12.755], [3.45, 5.256, 10.368], [8.346, 4.826, 5.014], [6.658, 9.662, 17.231], [3.094, 5.375, 21.076], [10.093, 0.124, 21.073], [1.302, 3.972, 18.71], [6.592, 7.902, 20.886], [6.686, 4.514, 17.89], [9.571, 3.917, 17.286], [2.972, 8.225, 18.711], [5.038, 6.756, 19.171], [3.222, 4.085, 17.156], [6.354, 1.658, 17.168], [10.094, 3.901, 22.462], [3.076, 6.681, 17.427], [8.342, 2.607, 22.833], [5.696, 4.396, 13.901], [1.343, 1.238, 21.356], [7.719, 9.728, 14.476], [4.842, 7.86, 22.842], [3.094, 3.9, 22.459], [4.78, 9.25, 18.831], [4.845, 1.237, 21.356], [4.967, 10.273, 15.236], [3.202, 9.278, 16.844], [3.212, 1.587, 16.976], [3.092, 2.648, 20.872], [8.272, 0.443, 17.312], [4.75, 1.408, 19.187], [1.347, 5.047, 22.893], [3.093, 0.122, 21.07], [8.343, 6.493, 21.373], [1.342, 2.607, 22.827], [-0.209, 1.114, 17.432], [1.389, 5.534, 17.417], [8.344, 10.304, 22.89], [10.094, 5.377, 21.08], [6.673, 8.275, 18.754], [10.092, 9.157, 22.468], [9.992, 8.128, 18.688], [9.45, 9.179, 16.751], [4.843, 2.606, 22.828], [10.086, 2.652, 20.875], [8.194, 8.059, 15.27], [4.844, 5.046, 22.892], [8.356, 5.542, 17.456], [10.084, 7.904, 20.887], [8.341, 7.861, 22.848], [7.773, 5.182, 15.442], [6.592, 2.65, 20.873], [7.303, 7.261, 17.035], [8.343, 1.24, 21.358], [6.335, 2.748, 18.809], [4.846, 6.489, 21.37], [6.595, 3.899, 22.461], [8.28, 1.791, 19.058], [1.187, 9.196, 18.442], [8.234, 1.27, 13.132], [4.837, 0.142, 17.252], [3.093, 9.155, 22.465], [6.595, 5.375, 21.078], [1.344, 10.302, 22.887], [-0.225, 2.574, 18.722], [4.842, 10.302, 22.888], [1.341, 7.861, 22.84], [8.345, 5.048, 22.894], [4.75, 5.408, 17.733], [3.025, 2.708, 18.794], [6.594, 9.155, 22.468], [4.663, 3.933, 19.161], [1.344, 6.49, 21.37], [6.594, 0.122, 21.073], [3.091, 7.9, 20.885], [8.364, 6.627, 19.241], [9.832, 7.712, 14.239], [6.922, 8.476, 10.616], [4.55, 3.413, 13.735], [1.074, 10.18, 16.399], [3.935, 8.346, 14.918], [4.578, 9.296, 12.872], [-0.136, 10.32, 14.334], [6.117, 0.28, 13.439], [10.142, 6.612, 17.215], [1.302, 6.765, 19.222], [8.39, 9.343, 19.092], [9.085, 3.387, 14.802], [1.447, 1.507, 19.312], [8.553, 1.398, 15.591], [0.673, 3.346, 14.304], [6.659, 7.126, 14.182], [3.307, 2.89, 16.186], [8.854, 0.41, 14.346]]}, "run_times": ["melt and quench of 2 cells with the learned potential PET-MAD, 64 runs (162 atoms): 2,547 to 5,842 s each on 4 vCPUs (AMD EPYC, Intel Xeon).", "r²SCAN relaxation, 128 runs (162 atoms): 96 to 943 s each on 16 vCPUs (AMD EPYC, Intel Xeon).", "HSE06 single point, 4 runs (162 atoms): 410 to 901 s each on 16 vCPUs (AMD EPYC, Intel Xeon)."]}